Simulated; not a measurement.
{"formula": "IrF4", "space_group": "Fdd2", "property": "relaxed structure and formation energy", "method": {"name": "r²SCAN", "program": "Our DFT code, and our DFT code for spin–orbit coupling, in r²SCAN's locally collinear form", "known_error": "On oxides and halides in our tests, it missed measured formation enthalpies by 0.07 eV per atom and volumes by 1% on average. Its competing phases and elements may have used any of our builds. Put on one zero, their energies agreed within 0.13 meV per atom in nine of ten, but about one magnetic run in fifty ended in another state."}, "notes": ["A learned potential took the relaxation's first steps, and DFT finished it. No distortion of lower symmetry was looked for, except any that an order of spins or orbitals brings, so the crystal may be unstable against one.", "The values with spin–orbit coupling rest on a further run, with no atom moved and the spins started along c. All the others leave it out. In our tests on six compounds, our DFT code and VASP differed by 0.01 eV per atom on average in the coupling's effect on the formation energy.", "The hull is built from a list of measured and predicted phases of these elements, in the same method. Most of those were relaxed by a learned potential and then loosely by DFT, which in a few left the potential's cell as it was.", "In our tests the cohesive energies of 22 transition metals missed by 0.4 eV per atom on average, and a compound carries its elements' errors in proportion.", "A label such as F1 counts that element's sites, in the structure's order.", "The formation energy is relative to fcc Ir and F₂ molecules.", "Our list of phases has no other structure of this formula, so none was compared.", "The magnetic orders were compared without spin–orbit coupling, which is strong on Ir, and can change which is lowest.", "r²SCAN can choose the wrong magnetic order, or give one to a crystal that really has none."], "caution": "Some of these results are doubtful; see the notes after them.", "structure": {"cell": {"a": 9.235, "b": 9.684, "c": 5.727}, "sites": [["Ir", "8a", 0, 0, 0], ["F", "16b", 0.1246, 0.1688, 0.9963], ["F", "16b", 0.1232, 0.4196, 0.7175]], "relaxed_in": "r²SCAN", "before_relaxation": {"source": "a calculated one from the Materials Project", "space_group": "Fdd2", "cell": {"a": 9.229, "b": 9.736, "c": 5.662}, "sites": [["Ir", "8a", 0, 0, 0], ["F", "16b", 0.1244, 0.1689, 0.9935], ["F", "16b", 0.1247, 0.4198, 0.7216]]}}, "values": {"formation_energy_eV_per_atom": -1.581, "energy_above_hull_meV_per_atom": 0, "cohesive_energy_eV_per_atom": 3.71, "band_gap_eV": 0.36, "gap_is_direct": false, "least_direct_gap_eV": 0.44, "density_g_per_cm3": 6.96, "volume_Å3_per_atom": 12.8, "magnetic_order": "ferromagnetic", "kind_of_order_is_decided_in_this_method": true, "net_moment_μB_per_formula_unit": 1.0, "formation_energy_with_spin_orbit_eV_per_atom": -1.623, "band_gap_with_spin_orbit_eV": 0.33, "dimensions_of_bonding": 3, "is_polar": true, "nearest_neighbours_Å": {"Ir–F": 1.86}, "neighbours": {"Ir": "6 F (2 at 1.86, 2 at 2.00 and 2 at 2.02 Å) [IrF₆ octahedron, angles 88 to 96°]", "F1": "2 Ir at 2.00 and 2.02 Å (130° apart)", "F2": "1 Ir at 1.86 Å"}, "shortest_distances_of_other_pairs_Å": {"Ir–Ir": 3.64}, "lowest_mixture_of_other_formulas": [{"formula": "IrF3", "space_group": "R-3c", "share_of_atoms": 0.533, "formation_energy_eV_per_atom": -1.534, "structure_is_from": "the Materials Project"}, {"formula": "IrF6", "space_group": "Pnma", "share_of_atoms": 0.467, "formation_energy_eV_per_atom": -1.634, "structure_is_from": "the Materials Project"}], "energy_above_that_mixture_meV_per_atom": 0}, "notes_on_the_results": {"notes": ["Through its 6 F, Ir shares corners with 4 Ir (Ir–F–Ir 130°).", "The band gap is indirect, from a point near k = (0.91, 0, 0) to Γ. Both edges of the gap belong to the minority spin. The least direct gap within one spin lies at a point near k = (0.39, 0.61, 0). Here k is in the reciprocal axes of the conventional cell.", "Spin–orbit coupling changes the gap by at most a third, and on average narrows the direct gaps by under a third of the least one, so the bands are taken not to be inverted by it.", "Without a U, the gap in r²SCAN of a compound with moments on an open d shell can be several times too narrow.", "The two runs' gaps are 0.33 eV with the coupling and 0.38 eV without it. The gap with the coupling is given as it stands, so its difference from the ground state's own gap includes the change of PAW data.", "With spin–orbit coupling, Ir's spin density can point many ways within each atom, and r²SCAN has no unique form for that. The run with it takes the locally collinear form, which follows the spin's direction at each point. The gap and Ir's spin can depend strongly on that choice, and on the code. The projected form, which is our DFT code's default and takes only the spin along one axis, tends to give narrower gaps, and the multicollinear form wider ones. None is known to be the most accurate. We haven't tested this form's energies or densities of states against another code."]}, "run_times": {"relaxation_and_ground_state": ["Our DFT code, r²SCAN single point, 10 runs (10 atoms): from 11 s (189 k-points, light settings) to 34 s (384 k-points, spin-polarised) on 4 vCPUs (AMD EPYC), summing to 3.6 min.", "Our DFT code, r²SCAN single point, 8 runs (spin-polarised): from 11 s (20 atoms, 96 k-points, light settings) to 82 s (40 atoms, 96 k-points) on 16 vCPUs (AMD EPYC), summing to 4.0 min.", "Our DFT code, r²SCAN relaxation (10 atoms, 189 k-points, spin-polarised, 6 steps): 15 s on 16 vCPUs (AMD EPYC).", "Our DFT code, r²SCAN single point with band energies, 3 runs (10 atoms, 384 k-points, spin-polarised): from 10 s (bands at 25 k-points) to 20 s (bands at 162 k-points) on 16 vCPUs (AMD EPYC), summing to 40 s.", "Our DFT code, r²SCAN single point with band energies (10 atoms, 105 k-points, bands at 18 k-points, spin-polarised): 33 s on 4 vCPUs (Intel Xeon).", "Our DFT code, r²SCAN+SOC single point with band energies (10 atoms, 105 k-points, bands at 18 k-points, with a search for the band edges over many further k-points): 1.8 min on 4 vCPUs (Intel Xeon).", "Together these used 1.7 vCPU-hours."]}}